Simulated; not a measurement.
{"formula": "AuAsOS", "space_group": "P2_1", "property": "piezoelectric response", "method": {"name": "r²SCAN, from the Berry phases and stresses of strained cells, the Born charges and the vibrations at Γ, at 0 K", "program": "dft", "known_error": "In our tests of r²SCAN on three crystals like wurtzite, d₃₃ was 2 to 20% from the measured one, and a soft crystal's coefficients, or those whose electrons' and atoms' parts largely cancel, can be much further off."}, "notes": ["The coefficients are the independent ones of one domain, in Voigt's notation, with x along a and y in the plane of a and b. e is for a held strain, and d for a free crystal. Both change sign in the inverted crystal.", "The values leave out spin–orbit coupling.", "The remaining notes are on the crystal's structure and ground state.", "In our tests on compounds of Rh, Ir, Pd, Pt or Au with oxygen or a halogen, the gap in r²SCAN was typically 30 to 50% narrower than HSE06's, which may itself be too wide.", "With spin–orbit coupling a gap in r²SCAN is usually too narrow, so it needn't be nearer the real one than the gap without."], "caution": "Some of these results are doubtful; see the notes after them.", "values": {"largest_longitudinal_e_C_per_m2": 0.03, "largest_longitudinal_d_pC_per_N": 3.7, "largest_shear_d_pC_per_N": null, "size_of_hydrostatic_d_pC_per_N": null, "largest_longitudinal_g_mV_m_per_N": null, "largest_thickness_coupling_k2_percent": 0.1, "largest_shear_thickness_coupling_k2_percent": null, "largest_clamped_film_e31f_C_per_m2": 0.11, "largest_harvesting_figure_GPa": 0.16, "e_C_per_m2": {"e14": -0.05, "e16": 0.01, "e21": -0.01, "e22": 0.03, "e23": -0.01, "e25": -0.06, "e34": -0.03, "e36": 0.08}, "d_pC_per_N": null, "elastic_constants_GPa": {"C11": 38.6, "C12": 12.3, "C13": 6.6, "C22": 24.6, "C23": 8.3, "C33": 35.8, "C44": 4.8, "C55": 7.7, "C66": 8.4, "C15": 2.6, "C25": 3.8, "C35": 9.9, "C46": 1.8}}, "structure": {"cell": {"a": 6.607, "b": 4.559, "c": 12.325, "beta": 98.16}, "sites": [["Au", "2a", 0.0544, 0, 0.1866], ["Au", "2a", 0.3406, 0.2102, -0.0003], ["As", "2a", 0.0335, 0.7502, 0.5926], ["As", "2a", 0.452, 0.3899, 0.7046], ["O", "2a", 0.0804, -0.077, 0.466], ["O", "2a", 0.2971, 0.6286, 0.6151], ["S", "2a", 0.2229, 0.2003, 0.8141], ["S", "2a", 0.3598, 0.2465, 0.1874]], "relaxed_in": "r²SCAN", "starting_structure": "a calculated one from the Open Quantum Materials Database"}, "ground_state": {"method": "r²SCAN", "program": "dft", "energy_above_hull_meV_per_atom": 65, "magnetic_order": "none"}, "notes_on_the_results": {"notes": ["Strain coefficients, for a free crystal, as calculated but too unsure to count: d₁₄ = −12.6, d₁₆ = 4.3, d₂₁ = −0.7, d₂₂ = 2.7, d₂₃ = 2.6, d₂₅ = −12.4, d₃₄ = −10.2 and d₃₆ = 11.6 pC/N.", "The longitudinal e is largest in size along b, at +0.03 C/m². Of that, +0.09 comes from the electrons with the atoms held, and −0.06 from the atoms' shifts, to which the vibration at 614 cm⁻¹ (90% O and 10% As, by kinetic energy) gives −0.19.", "A plate's most nearly longitudinal thickness vibration has a coupling k² of up to 0.1%, with the plate's normal along b. Along it, the static permittivity with the cell held is 6.1, and the stiffness against stretching is 25 GPa. A shear thickness vibration's k² is too unsure to count as a result, since a small error in the forces would change it by more than a quarter.", "In a film that its substrate holds in the plane, the transverse coefficient e₃₁,f, which is the charge on its faces for a stretch in the plane, is up to 0.11 C/m² in size, with the film's normal along (x, y, z) = (0.00, 0.27, 0.96). With that normal, e₃₁,f is +0.11 C/m² for a stretch along (x, y, z) = (0.65, 0.73, −0.21), against −0.06 for one across that. Of the +0.11, +0.15 comes from the electrons with the atoms held, and −0.04 from the atoms' shifts. The harvesting figure e₃₁,f²/ε is up to 0.16 GPa, with the normal along (x, y, z) = (−0.08, 0.31, 0.95), where the film's relative permittivity is 7.7.", "The strain coefficients d are too unsure to count one by one, since together they would change by more than a quarter with C₁₁, C₂₂, … C₆₆ each 1 GPa stiffer and the vibrations stiffer by their likely error. Most of that change comes from the elastic constants. So stiffened, a plate's largest voltage coefficient g would be 43.3 mV m/N and the largest shear coefficient would be 13.7 pC/N. The largest longitudinal d is less sensitive, and is 3.7 pC/N in size, with the field along (x, y, z) = (0.36, 0.52, 0.78). The hydrostatic coefficient is too unsure to count as a result, since a small error in the forces would change it by more than a quarter. The least principal strain coefficient for a field along the polar axis is too unsure to count as a result, since a small error in the forces would change it by more than a quarter.", "No total e here reaches 0.1 C/m², and two programs' values can differ by 0.02 C/m², so e and the figures that follow from it are rough.", "Those oversensitive figures came out as follows: the shear k² 1.2%, a plate's largest g 61.1 mV m/N, the largest shear coefficient 19.4 pC/N, the hydrostatic coefficient 4.7 pC/N and the least principal strain coefficient −5.4 pC/N.", "The remaining notes are on the crystal's structure and ground state.", "The crystal's relaxation moved far from the starting structure."]}, "run_times": {"this_property": ["r²SCAN DFPT Γ-point phonons, permittivity and Born charges with their ground state (16 atoms, 40 k-points, further k-points of its own for the field's response): 53 s on 16 vCPUs (AMD EPYC).", "r²SCAN single point with Berry-phase polarisation, 9 runs (16 atoms, 48 k-points): 46 to 61 s each on 4 vCPUs (Intel Xeon), summing to 7.9 min.", "Together these used 46 vCPU-minutes."]}}